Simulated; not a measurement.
{"formula": "NaTiSi2O6", "space_group": "P-1", "property": "lattice thermal conductivity", "of": {"temperature_K": 300}, "method": {"name": "the phonons' Boltzmann equation with three-phonon, four-phonon and isotope scattering but none by spins, and wave-like tunnelling between branches, on forces from r²SCAN+U", "program": "The DFT code, phono3py 4.13 and FourPhonon 1.3, with our own scripts for the force constants", "known_error": "In our test of r²SCAN near 300 K on 44 crystals that are bonded in three dimensions, it lay typically 13% above single crystals' measured values and 50% above polycrystals', and one in ten was off by a factor of 2. None of those was a metal or a magnet, or held hydrogen."}, "notes": ["The conductivity is a mean over directions, for the perfect lattice as it is at 0 K, whether or not that survives to this temperature.", "The force constants were fitted to the forces in 70 randomly displaced supercells, with Born charges found by perturbation theory with PBEsol+U, on the crystal as relaxed in that, with a U of 4 eV on Ti.", "The forces are those of the antiferromagnetic state that was calculated, at 0 K. Heat that the spins carry is left out, and so is their scattering of phonons. That scattering would lower the lattice's part, above all where the spins are disordered. In our test at 300 K, MnF₂, MnO and MnTe, and NiO and Fe₂O₃ with a U, came out at 0.7 to 1.4 times their measured conductivities, but Cr₂O₃ at 3.4 times.", "The strongest bonds set the cubic forces' share, which says little of a loosely held atom.", "The carriers' medians are weighted by the heat that each mode carries, and that of the free path needn't be the product of the other two. These medians follow whichever modes still carry the heat, so more scattering can raise them.", "Branches are counted from the lowest at each wavevector.", "The phonons' mesh has 343 wavevectors, and a listed mode's share of the heat is that of all its equivalent wavevectors together. The modes nearest Γ also stand for the longer waves that the mesh misses, so their shares, and those of the lowest frequencies, depend on the mesh.", "Tunnelling between branches is in the conductivity, and is left out of the shares of the heat and of the medians.", "An element's sites are numbered in the order in which the structure lists them.", "The heat capacity and the diffusivity too are the vibrations' alone.", "Wavevectors q are in the reciprocal axes of the conventional cell.", "The remaining notes are on the crystal's structure and ground state.", "r²SCAN+U can choose the wrong magnetic order, or give one to a crystal that really has none.", "A U can give moments to a compound with one d electron that really has none, as it does the metal SrVO₃, and VO₂, whose ions really pair.", "With a U, an order of the d orbitals can distort a crystal far more than it really does."], "structure": {"cell": {"a": 5.322, "b": 6.534, "c": 6.663, "alpha": 84.91, "beta": 77.48, "gamma": 77.77}, "sites": [["Na", "2i", 0.243, 0.1974, 0.2981], ["Ti", "2i", 0.255, 0.599, 0.9033], ["Si", "2i", 0.2419, 0.1219, 0.7941], ["Si", "2i", 0.2569, 0.7004, 0.3839], ["O", "2i", 0.0161, 0.1408, 0.657], ["O", "2i", 0.1505, 0.3048, 0.9605], ["O", "2i", 0.1909, 0.6086, 0.6141], ["O", "2i", 0.3022, 0.8866, 0.8898], ["O", "2i", 0.3546, 0.5355, 0.2002], ["O", "2i", 0.481, 0.8455, 0.3598]], "relaxed_in": "r²SCAN+U (U = 1.4 eV on Ti)", "starting_structure": "a measured one from the Crystallography Open Database"}, "values": {"conductivity_W_per_m_K": 5.8, "conductivity_by_axis_W_per_m_K": {"a": 8.1, "b": 4.8, "c": 4.7}, "isotopically_pure_conductivity_W_per_m_K": 5.8, "conductivity_in_100_nm_grains_W_per_m_K": 4.4, "conductivity_by_axis_within_one_100_nm_grain_W_per_m_K": {"a": 6.4, "b": 3.5, "c": 3.4}, "frequency_below_which_heat_is_carried_in_100_nm_grains_cm-1": {"50%": 112, "90%": 361}, "percent_of_heat_by_the_lowest_three_branches_in_100_nm_grains": 53, "lattice_thermal_diffusivity_mm2_per_s": 2.3, "isochoric_heat_capacity_MJ_per_m3_K": 2.51, "heat_carriers": {"median_free_path_nm": 21, "median_speed_km_per_s": 3.8, "median_lifetime_ps": 5.2, "percent_of_heat_capacity_that_carries_half_the_heat": 0.91}, "frequency_below_which_heat_is_carried_cm-1": {"50%": 79, "90%": 301}, "percent_of_heat_by_frequency_cm-1": {"0 to 50": 22, "50 to 100": 37, "100 to 150": 11, "150 to 200": 9, "200 to 250": 7, "250 to 300": 4, "300 to 350": 3, "350 to 400": 1, "400 to 450": 1, "450 to 500": 1, "over 500": 5}, "percent_of_heat_by_branch": {"1": 23, "2": 26, "3": 15, "4": 2, "5": 2, "6": 2, "7 to 60": 30}, "modes_that_carry_the_most_heat": [{"branch": 2, "at": "q = (0, 0, 1/7)", "equivalent_wavevectors": 2, "frequency_cm-1": 30, "speed_km_per_s": 4.4, "lifetime_ps": 45, "percent_of_heat": 3.0}, {"branch": 2, "at": "q = (0, 1/7, 0)", "equivalent_wavevectors": 2, "frequency_cm-1": 32, "speed_km_per_s": 4.3, "lifetime_ps": 42, "percent_of_heat": 2.8}, {"branch": 1, "at": "q = (0, 0, 1/7)", "equivalent_wavevectors": 2, "frequency_cm-1": 24, "speed_km_per_s": 3.9, "lifetime_ps": 50, "percent_of_heat": 2.6}, {"branch": 2, "at": "q = (1/7, 0, 0)", "equivalent_wavevectors": 2, "frequency_cm-1": 41, "speed_km_per_s": 4.2, "lifetime_ps": 31, "percent_of_heat": 2.4}, {"branch": 1, "at": "q = (0, 1/7, 0)", "equivalent_wavevectors": 2, "frequency_cm-1": 28, "speed_km_per_s": 4.1, "lifetime_ps": 38, "percent_of_heat": 2.2}, {"branch": 1, "at": "q = (1/7, 0, 0)", "equivalent_wavevectors": 2, "frequency_cm-1": 37, "speed_km_per_s": 3.9, "lifetime_ps": 33, "percent_of_heat": 2.2}, {"branch": 3, "at": "q = (0, 1/7, 0)", "equivalent_wavevectors": 2, "frequency_cm-1": 58, "speed_km_per_s": 7.4, "lifetime_ps": 12, "percent_of_heat": 2.2}, {"branch": 3, "at": "q = (0, 0, 1/7)", "equivalent_wavevectors": 2, "frequency_cm-1": 57, "speed_km_per_s": 7.3, "lifetime_ps": 12, "percent_of_heat": 2.2}], "heat_capacity_weighted_anharmonic_linewidth_percent_of_frequency": 1.7, "cubic_forces_at_classical_thermal_displacements_percent_of_harmonic": 14, "four_phonon_percent_of_heat_carrying_phonons_scattering": 8, "tunnelling_percent_of_conductivity": 10}, "ground_state": {"method": "r²SCAN+U", "program": "dft", "energy_above_hull_meV_per_atom": 0, "magnetic_order": "antiferromagnetic"}, "notes_on_the_results": {"notes": ["The conductivity would be 8% higher without four-phonon scattering, and unchanged in the relaxation-time approximation.", "Our own correction for the longest sound waves, which phono3py's mesh samples poorly, gives 14% of the conductivity.", "The grains' walls are taken to scatter every phonon. The conductivity in grains includes 0.59 W/(m K) of tunnelling, which was calculated again with the walls' scattering added to the modes' widths. The values by axis within one grain include tunnelling.", "Tunnelling isn't calculated again for the mean values without four-phonon scattering and with one isotope of each element, but is held at 0.59 W/(m K).", "By the fitted force constants, the lowest optical mode at Γ is 109 cm⁻¹, with 75% of its kinetic energy on Na, 11% on Si and 11% on O; and the lowest mode of the waves that double the cell, at q = (0, 1/2, 1/2), is 72 cm⁻¹, with 51% of its kinetic energy on O (20% on O1 and 20% on O6), 25% on Na and 15% on Si. A mode can be low because its atoms are heavy, so these shares needn't show which atom is held most loosely.", "A separate calculation of its harmonic spectrum, by frozen waves, found no imaginary mode at its own wavevectors.", "The remaining notes are on the crystal's structure and ground state.", "The crystal's relaxation began in space group C2/c with 20 atoms in the primitive cell, and didn't keep that symmetry."]}, "run_times": {"this_property": ["Drawing of randomly displaced supercells: 7 s on 4 vCPUs (AMD EPYC).", "r²SCAN+U single point, 74 runs (spin-polarised): from 69 s (120 atoms, 6 k-points) to 8.6 min (200 atoms, 2×2×2 k-mesh) on 16 vCPUs (AMD EPYC), summing to 3.8 h.", "PBEsol+U single point, 3 runs (40 atoms, spin-polarised): from 12 s (24 k-points) to 34 s (90 k-points) on 16 vCPUs (AMD EPYC), summing to 59 s.", "PBEsol+U search for the lowest filling of the orbitals (40 atoms, 8 k-points, spin-polarised, light settings): 2.4 min on 4 vCPUs (AMD EPYC).", "PBEsol+U relaxation (40 atoms, 24 k-points, spin-polarised, 9 steps): 35 s on 16 vCPUs (AMD EPYC).", "PBEsol+U single point with band energies, 2 runs (40 atoms, 90 k-points, spin-polarised): 55 s (bands at 44 k-points) and 71 s (bands at 110 k-points) on 16 vCPUs (AMD EPYC).", "PBEsol+U DFPT permittivity and Born charges with their ground state (40 atoms, 24 k-points, 32-point k-mesh for the field's response in a reduced basis, spin-polarised): 6.3 min on 16 vCPUs (AMD EPYC).", "phono3py and FourPhonon, phonon Boltzmann transport with three-phonon scattering and randomly sampled four-phonon processes, after a fit of force constants to given forces (20 atoms, 343 three-phonon q-points): 16 min on 16 vCPUs (AMD EPYC).", "Together these used 69 vCPU-hours."]}}